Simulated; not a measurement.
{"formula": "Y4MgCu", "space_group": "F-43m", "property": "Bader charges", "method": {"name": "r²SCAN, with Bader's analysis of the density", "program": "our DFT code", "known_error": "In our tests on over 100 crystals, our DFT code's and VASP's mean charges of an element differed by 0.01 e in the median, and by about 0.3 e at most, in perchlorates, where our DFT code's match a calculation with all the electrons."}, "notes": ["Sites are numbered by element in the order of the structure's list, and are given only where an element's atoms differ by 0.05 e or more.", "A Bader charge is not an oxidation state: in a salt it's usually smaller, and in an alloy it also counts how the atoms share the space.", "Our own script averages the atoms' charges, and gives any maximum of the density on a bond between two like atoms of a non-metal or metalloid to those atoms.", "Electrons between the atoms, as in an electride, count as an atom's unless the density has a maximum there."], "caution": "Some of these results are doubtful; see the notes after them.", "values": {"mean_charges_e": {"Y": 0.96, "Mg": null, "Cu": -2.43}, "charges_of_unlike_sites_e": {"Y1": 1.24, "Y2": 0.66, "Y3": 1.09}, "mean_basin_volumes_Å3": {"Y": 24.1, "Mg": 30.4, "Cu": 33.7}, "electrons_outside_the_atoms_per_formula_unit": null}, "structure": {"cell": {"a": 13.852}, "sites": [["Y", "16e", 0.099, 0.099, 0.099], ["Y", "24f", 0.3149, 0, 0], ["Y", "24g", 0.5623, 0.25, 0.25], ["Mg", "16e", 0.3289, 0.3289, 0.3289], ["Cu", "16e", 0.8932, 0.8932, 0.8932]], "relaxed_in": "r²SCAN", "starting_structure": "a calculated one from the Alexandria database"}, "ground_state": {"method": "r²SCAN", "program": "our DFT code", "energy_above_hull_meV_per_atom": 7, "magnetic_order": "ferromagnetic"}, "notes_on_the_results": {"notes": ["The density has maxima away from the nuclei, whose 0.56 electrons per formula unit belong to no atom.", "Some are so faint that a small change of the density could remove them. Mg has −0.86 e with them and about −1.13 without, so its charge is not settled.", "The basins leave out 3% of the cell, where the density is under 0.001 electrons per bohr³ or belongs to no atom.", "The remaining notes are on the crystal's structure and ground state.", "DFT often gives a metal weak moments that the real one lacks, so this one's may not be real."]}, "run_times": {"this_property": ["Our DFT code, r²SCAN single point with Bader charges (24 atoms, 5×5×5 k-mesh, spin-polarised): 6.1 min on 16 vCPUs (AMD EPYC)."]}}